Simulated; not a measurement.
{"formula": "BaCu2Ga", "space_group": "R-3m", "property": "surface energy and work function", "of": {"face": "(1 0 -1 1)", "terminations": ["Ga, with Cu at 1.14 Å beneath it as cut", "Cu, with Ba at 0.67 Å beneath it as cut"]}, "method": {"name": "r²SCAN on a slab", "program": "dft", "known_error": "In our r²SCAN tests, work functions were 0.2 eV too low on average and up to 0.7 (37 faces of 16 crystals), and five elements' mean surface energies within 21% of measurement; compounds' are untested."}, "notes": ["The surface stress is rough: in our test on one face of a metal, it went from 0.8 to 1.9 N/m with the mesh and the thickness.", "The cut breaks 12.1 Ba–Ga (3.76 Å), 12.1 Cu–Ga (2.49 Å), 8.1 Ba–Cu (3.53 Å) and 4.0 Cu–Cu (2.55 Å) bonds per nm², for the two new faces together.", "The slab's two sides differ, so its energy and stress are their means, and any pair of numbers is in the order of the terminations.", "The slab is bare and stoichiometric. A learned potential (PET-OMat) chose its cut and starting positions, from which r²SCAN relaxed it, with its middle held. A reconstruction may have been missed, and no other thickness was tried."], "values": {"mean_surface_energy_J_per_m2": 0.98, "work_function_eV": [3.76, 2.81], "mean_tensile_surface_stress_averaged_over_directions_N_per_m": 0.1, "outer_atoms_move_out_from_slab_middle_A": [{"Ga": -0.32}, {"Cu": -0.2}]}, "structure": {"cell": {"a": 4.276, "c": 17.022}, "sites": [["Ba", "3a", 0, 0, 0], ["Cu", "6c", 0, 0, 0.1852], ["Ga", "3b", 0, 0, 0.5]], "relaxed_in": "r²SCAN", "starting_structure": "a calculated one from the Materials Project", "slab": {"atoms": 16, "thickness_A": 14.5, "surface_cell": {"a": 4.28, "b": 6.19, "gamma": 110.2}}}, "ground_state": {"method": "r²SCAN", "program": "dft", "energy_above_hull_meV_per_atom": 5, "magnetic_order": "none"}, "notes_on_the_results": {"notes": ["Another cut of this face gives 0.92 J/m²."]}, "run_times": {"this_property": ["The learned potential PET-OMat, first guess at the structure, which DFT may not use (4 atoms): 8 s on 4 vCPUs (AMD EPYC).", "The learned potential PET-OMat, screening and relaxations of candidate slabs, 3 runs (at most 112 atoms): from 31 s (1 face) to 3.1 min (13 faces) on 16 vCPUs, summing to 4.2 min.", "r²SCAN relaxation in a fixed cell, 5 runs (cell with vacuum): from 15 s (12 atoms, 81 k-points, 4 steps) to 72 s (32 atoms, 30 k-points, 6 steps) on 16 vCPUs (AMD EPYC), summing to 3.7 min.", "r²SCAN single point, 4 runs: from 38 s (12 atoms, 169 k-points, cell with vacuum) to 2.8 min (4 atoms, 3,042 k-points) on 4 vCPUs (AMD EPYC), summing to 6.4 min.", "r²SCAN single point, 6 runs: from 32 s (8 atoms, 1,134 k-points) to 68 s (32 atoms, 63 k-points, cell with vacuum) on 16 vCPUs (AMD EPYC), summing to 5.0 min.", "Together these used 3.9 vCPU-hours.", "These runs were for 5 cuts of its faces together."]}}